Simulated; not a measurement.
{"formula": "Nd2Fe12P7", "space_group": "P-6", "property": "a calculation that gave no result", "of": {"calculation": "small strains"}, "method": {"name": "small strains, for the crystal as relaxed in r²SCAN", "program": "Our DFT code for the ground state"}, "notes": ["The remaining notes are on the crystal's structure and ground state.", "Nd is calculated as trivalent, with its 4f electrons held in the core, so their moment and levels are left out. Its PAW file is pslibrary's, regenerated with an added f projector that was set by agreement with VASP.", "r²SCAN puts the magnetic metals Cr, Fe and Co too low in energy beside many of their compounds, so one that has been made can seem unstable, most of all where that element is among its competing phases.", "r²SCAN can give a metal moments that are too large, or that the real one lacks, and can choose the wrong order."], "caution": "The crystal's structure or ground state is in some doubt; see the notes after the results.", "structure": {"cell": {"a": 9.393, "c": 3.624}, "sites": [["Nd", "1a", 0, 0, 0], ["Nd", "1d", "1/3", "2/3", 0.5], ["Fe", "3j", 0.0919, 0.3791, 0], ["Fe", "3j", 0.3982, 0.2207, 0], ["Fe", "3k", 0.0618, 0.7703, 0.5], ["Fe", "3k", 0.548, 0.1163, 0.5], ["P", "1e", "2/3", "1/3", 0], ["P", "3j", 0.071, 0.621, 0], ["P", "3k", 0.2671, 0.059, 0.5]], "relaxed_in": "r²SCAN", "starting_structure": "a measured one from the Crystallography Open Database"}, "ground_state": {"method": "r²SCAN", "program": "our DFT code", "energy_above_hull_meV_per_atom": 69, "magnetic_order_without_4f_moments": "antiferromagnetic", "kind_of_order_is_decided_in_this_method": false}, "notes_on_the_results": {"notes": ["A strained cell's calculation didn't finish.", "The remaining notes are on the crystal's structure and ground state.", "An atom of Fe has a shortest bond of 2.46 Å, against 2.31 in the starting structure. So it may have ended in a higher spin state than the real crystal's, and then the structure, moments and gap aren't the real one's.", "The magnetic order is undecided, since the lowest states are too close to rank with confidence.", "A non-collinear magnetic order, of which none was calculated, is likely to be lower.", "In its magnetic order, a distortion strains the crystal by up to 0.4% and shifts atoms by up to 0.09 Å, which is averaged out in the structure that is given."]}, "run_times": {"this_calculation": ["Our DFT code, r²SCAN relaxation in a fixed cell for the elastic constants, 7 runs (42 atoms, 195 k-points, spin-polarised): from 2.5 min (8 steps) to 6.9 min (14 steps) on 16 vCPUs, summing to 30 min.", "Our DFT code, r²SCAN relaxation in a fixed cell for the elastic constants (42 atoms, 195 k-points, spin-polarised, 6 steps): 11 s on one H100 GPU.", "Our DFT code, r²SCAN relaxation in a fixed cell for the elastic constants, 2 runs (42 atoms, 195 k-points, spin-polarised, 15 steps): 1.8 to 2.9 h each on 16 vCPUs (Intel Xeon 6975P-C).", "Our DFT code, r²SCAN relaxation in a fixed cell for the elastic constants, 3 runs (42 atoms, 195 k-points, spin-polarised): from 4.9 min (9 steps) to 6.6 min (10 steps) on one H100 GPU, summing to 17 min.", "Our DFT code, r²SCAN relaxation in a fixed cell for the elastic constants (42 atoms, 195 k-points, spin-polarised, 9 steps): 55 min on 32 vCPUs (AMD EPYC).", "Our DFT code, r²SCAN single point for the elastic constants (42 atoms, 195 k-points, spin-polarised): 82 s on 16 vCPUs (AMD EPYC).", "Our DFT code, r²SCAN relaxation in a fixed cell for the elastic constants, unfinished (42 atoms, 195 k-points, spin-polarised): 8.7 h on 16 vCPUs (AMD EPYC).", "Together these used 252 vCPU-hours and 17 min of an H100."]}}